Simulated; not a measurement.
{"formula": "Ba2ZrVO6", "space_group": "I4/mmm", "property": "magnetic ground state among collinear orders", "method": {"name": "r²SCAN+U (U = 1 eV on V)", "program": "dft", "known_error": "On oxides and halides with a U in our tests, it told rightly whether a magnet has a net moment or is an antiferromagnet in 158 of 184, missed measured ordered moments by 0.3 μB on average, and gave an order to 10 of 11 that really have none. Its competing phases and elements may have used any of our builds. Put on one zero, their energies agreed within 0.13 meV per atom in nine of ten, but about one magnetic run in fifty ended in another state."}, "notes": ["The moments are spins alone, and a site's is that within a sphere whose radius is about 0.4 of its atom's shortest bond.", "A label such as O1 counts that element's sites, in the structure's order.", "A U can give moments to a compound with one d electron that really has none, as it does the metal SrVO₃, and VO₂, whose ions really pair."], "caution": "Some of these results are doubtful; see the notes after them.", "values": {"magnetic_order": "antiferromagnetic", "kind_of_order_is_decided_in_this_method": true, "net_moment_μB_per_formula_unit": 0.0, "site_moments_μB": {"V": [0.78, -0.78], "O1": [0.04, -0.04]}, "list_of_orders": [{"order": "the ground state's order (spins opposed in half of the V–V pairs at 5.74 Å and all at 5.81 Å)", "energy_meV_per_magnetic_atom": -11.4}, {"order": "spins opposed in half of the V–V pairs at 5.74 Å and half at 5.81 Å", "energy_meV_per_magnetic_atom": -6.1}, {"order": "parallel spins", "energy_meV_per_magnetic_atom": 0}, {"order": "spins opposed in all of the V–V pairs at 5.74 Å and none at 5.81 Å", "energy_meV_per_magnetic_atom": 0.3}]}, "structure": {"cell": {"a": 5.806, "c": 8.027}, "sites": [["Ba", "4d", 0, 0.5, 0.25], ["Zr", "2a", 0, 0, 0], ["V", "2b", 0, 0, 0.5], ["O", "4e", 0, 0, 0.2663], ["O", "8h", 0.2547, 0.2547, 0]], "relaxed_in": "r²SCAN+U (U = 1 eV on V)", "starting_structure": "a calculated one from the Alexandria database"}, "ground_state": {"method": "r²SCAN+U", "program": "dft", "energy_above_hull_meV_per_atom": 38}, "notes_on_the_results": {"notes": ["By their coarse meshes of k-points, the list's energies can be several meV off.", "The lowest calculated mixture of competing phases rests on the fitted energy of V, with which that metal's compounds are usually off by 0.1 eV for each of its atoms, and seldom by over 0.3. Alloys and other metal-rich compounds of V are left out in r²SCAN+U, and one of them might lower the mixture.", "Spins are opposed in half of the V–V pairs at 5.74 Å and in all at 5.81 Å. The spins form alternating (110) layers, 4.1 Å apart.", "This is the lowest state found from five collinear starts. The list's distances and energies, per V, are from rougher runs with fewer k-points, on the structure relaxed from parallel spins. With the two compared states relaxed and with the full k-points, this state lies 11.5 meV per V below parallel spins. The list leaves out the state without moments, which lies at +624.", "The electrons with a U may settle in several states, and this is the lowest that a search found in this cell."]}}